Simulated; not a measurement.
{"subject": "A step of wet etching: the Si–Si bond of SiH₂(SiH₃)–SiH₃, attacked in water by HF₂⁻, with 4 further water molecules", "context": "The cluster is a free molecule that stands for one site of silicon, with no lattice to hold it. The etchant is met in buffered and dilute HF. Clusters and etchants are crossed systematically, so this needn't be a workable etch, and one step's rate isn't a film's etch rate.", "cluster_smiles": "[SiH3][SiH2:1][SiH3:2]", "etchant_smiles": "[F-:3].F", "numbered_atoms": "1 is the centre, 2 leaves it, and 3 or an atom like it attacks. Protons on N, O, S and halogens are free to move, so the names are of the starting forms.", "total_charge": -1, "method": {"search": "A learned potential (OrbMol-v2), with a correction for the solvent that we fitted to DFT, searched at random for the complexes, intermediates and saddles, with protons passing directly or by way of the other molecules. It kept only paths on which the named etchant breaks the named bond, though a water may bind the centre too, and which leave the cluster's other bonds whole. So an attack by another of the molecules, on another bond or on a capping group may be faster. Most of that search ran on a quicker network that we taught to copy the potential, which then refined the lowest. All structures are closed shells, so no path by way of radicals, or of the solid's own electrons and holes, was searched.", "structures_and_vibrations": "B3LYP-D4 in PySCF, in a C-PCM continuum of water with SMD's radii (but at least 2 Å for metals), then converged the lowest candidates, followed each saddle downhill to both its ends by relaxations in short steps, and gave the vibrations, by differences of its forces. Its basis is def2-SVP on H to F, and def2-TZVP on heavier atoms without the main groups' f functions, with diffuse functions on N, chalcogens and halogens. Every structure, vibration and energy here is from DFT or beyond. ", "energies": "Final energies are single points by PySCF, in the def2-TZVPD basis with density fitting, in SMD's continuum of water at 25 °C, with SMD18's radii for Br and I and at least 2 Å for each metal. Elements past Kr have def2's scalar-relativistic core potentials, and there is no other relativity, no spin–orbit coupling and no counterpoise correction. The second continuum is C-PCM, with 1.2 times the van der Waals radii (1.32 Å for H, and at least 2.4 Å for metals) and no surface tensions. The values in a vacuum are on the same structures. There most ions with two or more negative charges don't bind their last electrons, which only the basis holds in. CCSD(T) is a composite estimate of its basis limit in a vacuum, with ωB97M-V's solvation energy added: Hartree–Fock in quadruple zeta, MP2's correlation extrapolated from triple and quadruple zeta (both by PySCF), and Psi4's DLPNO-CCSD(T) less its local MP2 in triple zeta, with its normal cut-offs, but for a tight one on pairs and looser ones on triples. The bases are jun-cc-pV(n+d)Z for H, B to F and Al to Cl, cc-pwCVnZ for the d block, and aug-cc-pwCVnZ less its highest diffuse shell for the heavier p block, with core potentials from Cu on. The d block's outer cores and the heavier p block's d shells are correlated, and other cores are frozen. On 14 small reactions of ours, the local approximation was 0.014 eV (0.6% of their mean size) from canonical CCSD(T) on average, and at most 0.04 eV (3%), and bound every complex a little too weakly.", "charges_and_bond_orders": "Charges, Wiberg's bond orders (both in intrinsic atomic orbitals) and frontier levels are ωB97M-V's in SMD. Atoms are numbered by their lines in that point's own structure, and angles are in degrees.", "free_energies": "A free energy adds to each method's energy the zero-point and thermal terms of a rigid rotor and harmonic oscillator, with Grimme's free-rotor entropy for soft modes, at 1 mol/L. Each state is the lowest arrangement that was found for it, with no symmetry number or entropy of conformers, so values are for one bond. Changes of conformer and of hydrogen bonds, the moves of protons away from an intermediate's centre or within the reactants' and products' complexes, and a metal's uptake of water are all taken to be fast.", "barriers_and_rates": "The barrier is the largest rise in free energy along the path, from the separate reactants, their complex, or any intermediate that is reached before that rise's top. B3LYP-D4, with estimated thermal terms, judges which minima off the path are so reached. But where such a minimum seemed deep enough to raise the barrier, and its way in lay within about 30 kJ/mol of that top, ωB97M-V at 25 °C settles it for all methods. Every method's barrier is along the path that is lowest by ωB97M-V, which needn't be its own lowest. Rates are Eyring's, with no tunnelling or recrossing. The continuum is that of pure water at 25 °C at every temperature, which is a rough stand-in for a hot or concentrated bath, and its own entropy is counted in the energy. Bringing molecules together costs a gas's entropy here, so a barrier from the separate reactants probably grows too fast with temperature, by roughly 15 kJ/mol in 100 K, and these rates give no reliable activation energy."}, "known_errors": "These calculations missed their check against measurements, in every method. On 31 measured rates of molecules in water, ωB97M-V's barriers are 13 kJ/mol (17%) off on average, which is over a hundredfold in rate. It orders 49 of 53 clearly different pairs of molecules' rates rightly, but its differences are about as far off as the measured ones are large. Against 19 etch rates of Si, Ge and their compounds, each taken as one site's barrier, it's 27 kJ/mol (30%) off, and orders only 16 of 21 clear pairs rightly, so it doesn't predict selectivities. Its 22 activation energies are 30 kJ/mol (51%) too low on average. No molecule tested an oxidation, fluoride's attack on Si, or any bond of Si or Ge but Si–O, and nothing tested HfO₂, ZrO₂, a low-k film or any III–V compound but AlN. For Si–Si and Si–H bonds, ωB97M-V's barriers are 4 kJ/mol (5%) off on average against five etch rates of silicon, in baths with no oxidant. In our own tests, three new searches in place of the one, with an earlier and less thorough way of following them up, moved 102 barriers by 4 kJ/mol (6%) on average, 13 of them by over 10, and by at most 26. Converging and vibrating the structures again in a triple-zeta basis on every atom moved 21 smaller cases' barriers by 1.2 kJ/mol (1.4%) on average, and by at most 4. The forces leave out the grid's response. Adding it, on a finer grid, moved 34 structures' free energies by 0.3 kJ/mol on average (0.4% of a typical barrier), and by at most 3.", "separate_reactants": {"about": "The zero of every level is the cluster alone at 1 mol/L, and the etchant together with its waters at 1 mol/L, each in the continuum. The etchant's waters are arranged as in a further search, for forms with fewer hydrogen bonds, whose softer vibrations lower the free energy. ", "cluster": {"centre": "Si2", "centre's_charge": 0.2, "centre's_neighbours": [{"atoms": "Si2–Si3", "group": "SiH₃, which leaves", "length_ang": 2.348, "bond_order": 1.01, "charge": 0.4}, {"atoms": "Si2–Si1", "group": "SiH₃", "length_ang": 2.347, "bond_order": 1.01, "charge": 0.4, "angle_from_the_leaving_atom": 111}, {"atoms": "Si2–H7", "group": "H", "length_ang": 1.489, "bond_order": 0.96, "charge": -0.11, "angle_from_the_leaving_atom": 110}, {"atoms": "Si2–H8", "group": "H", "length_ang": 1.489, "bond_order": 0.96, "charge": -0.11, "angle_from_the_leaving_atom": 110}], "highest_filled_eV": -9.796, "lowest_empty_eV": 1.121}, "etchant_with_its_waters": {"molecules": "HF₂⁻ + 4 H₂O", "highest_filled_eV": -11.241, "imaginary_modes_counted_as_real_per_cm": ["29i", "7i"]}}, "mechanism": "associative: the centre takes a new group, and the bond breaks afterwards", "lowest_path_found": [{"point": "the reactants' complex", "molecules": "Si₃H₈ + HF₂⁻ + 4 H₂O", "free_energy_at_25_C_kJ_per_mol": {"ωB97M-V": 38.0, "PBE0-D3(BJ)": 36.7, "r²SCAN-D4": 33.9, "LC-ωPBE-D3(BJ)": 39.6, "CCSD(T)": 43.4, "ωB97M-V in C-PCM": 38.8}, "energy_without_thermal_terms_by_ωB97M-V_kJ_per_mol": -24.1, "centre": "Si2", "centre's_charge": 0.19, "centre's_neighbours": [{"atoms": "Si2–Si3", "group": "SiH₃, which leaves", "length_ang": 2.347, "bond_order": 1.01, "charge": 0.4}, {"atoms": "Si2–Si1", "group": "SiH₃", "length_ang": 2.347, "bond_order": 1.01, "charge": 0.39, "angle_from_the_leaving_atom": 110}, {"atoms": "Si2–H13", "group": "H", "length_ang": 1.485, "bond_order": 0.96, "charge": -0.11, "angle_from_the_leaving_atom": 109}, {"atoms": "Si2–H14", "group": "H", "length_ang": 1.489, "bond_order": 0.96, "charge": -0.11, "angle_from_the_leaving_atom": 110}], "imaginary_modes_counted_as_real_per_cm": ["4i"]}, {"point": "saddle 1", "what": "Between the two ends of its descents, Si2–F5 forms, H18 moves from O6 to F4 and H19 moves from F5 to O6.", "unstable_mode_per_cm": "135i", "that_mode_mostly_changes": ["Si2–F5", "F4–H18", "F5–H19", "O6–H18"], "free_energy_at_25_C_kJ_per_mol": {"ωB97M-V": 72.3, "PBE0-D3(BJ)": 69.0, "r²SCAN-D4": 64.4, "LC-ωPBE-D3(BJ)": 75.6, "CCSD(T)": 91.0, "ωB97M-V in C-PCM": 68.9}, "energy_without_thermal_terms_by_ωB97M-V_kJ_per_mol": 8.3, "centre": "Si2", "centre's_charge": 0.41, "centre's_neighbours": [{"atoms": "Si2–Si3", "group": "SiH₃, which leaves", "length_ang": 2.42, "bond_order": 0.89, "charge": 0.24}, {"atoms": "Si2–Si1", "group": "SiH₃", "length_ang": 2.342, "bond_order": 0.98, "charge": 0.35, "angle_from_the_leaving_atom": 95}, {"atoms": "Si2–F5", "group": "F", "length_ang": 2.094, "bond_order": 0.19, "charge": -0.7, "hydrogen_bonds_accepted": 1, "angle_from_the_leaving_atom": 177}, {"atoms": "Si2–H13", "group": "H", "length_ang": 1.483, "bond_order": 0.92, "charge": -0.15, "angle_from_the_leaving_atom": 95}, {"atoms": "Si2–H14", "group": "H", "length_ang": 1.487, "bond_order": 0.93, "charge": -0.15, "angle_from_the_leaving_atom": 97}], "other_changing_bonds": [{"atoms": "F4–H18", "length_ang": 1.169, "bond_order": 0.38}, {"atoms": "F5–H19", "length_ang": 1.472, "bond_order": 0.18}, {"atoms": "O6–H18", "length_ang": 1.18, "bond_order": 0.45}, {"atoms": "O6–H19", "length_ang": 1.023, "bond_order": 0.66}], "other_imaginary_modes_counted_as_real_per_cm": ["4i"]}, {"point": "intermediate 1", "what": "an adduct", "molecules": "Si₃H₈F⁻ + HF + 4 H₂O", "free_energy_at_25_C_kJ_per_mol": {"ωB97M-V": 67.3, "PBE0-D3(BJ)": 65.5, "r²SCAN-D4": 61.8, "LC-ωPBE-D3(BJ)": 74.4, "CCSD(T)": 84.3, "ωB97M-V in C-PCM": 63.1}, "energy_without_thermal_terms_by_ωB97M-V_kJ_per_mol": 0.4, "centre": "Si2", "centre's_charge": 0.49, "centre's_neighbours": [{"atoms": "Si2–Si3", "group": "SiH₃, which leaves", "length_ang": 2.458, "bond_order": 0.83, "charge": 0.19}, {"atoms": "Si2–Si1", "group": "SiH₃", "length_ang": 2.345, "bond_order": 0.97, "charge": 0.33, "angle_from_the_leaving_atom": 92}, {"atoms": "Si2–F5", "group": "F", "length_ang": 1.922, "bond_order": 0.26, "charge": -0.68, "hydrogen_bonds_accepted": 1, "angle_from_the_leaving_atom": 177}, {"atoms": "Si2–H13", "group": "H", "length_ang": 1.489, "bond_order": 0.9, "charge": -0.17, "angle_from_the_leaving_atom": 91}, {"atoms": "Si2–H14", "group": "H", "length_ang": 1.49, "bond_order": 0.91, "charge": -0.16, "angle_from_the_leaving_atom": 94}]}, {"point": "saddle 2", "what": "Between the two ends of its descents, Si2–Si3 breaks, H18 moves from F5 to O7 and H22 moves from O7 to Si3.", "unstable_mode_per_cm": "819i", "that_mode_mostly_changes": ["Si3–H22", "O7–H22"], "free_energy_at_25_C_kJ_per_mol": {"ωB97M-V": 112.7, "PBE0-D3(BJ)": 115.4, "r²SCAN-D4": 105.2, "LC-ωPBE-D3(BJ)": 126.0, "CCSD(T)": 131.9, "ωB97M-V in C-PCM": 112.4}, "energy_without_thermal_terms_by_ωB97M-V_kJ_per_mol": 53.2, "centre": "Si2", "centre's_charge": 0.88, "centre's_neighbours": [{"atoms": "Si2–Si3", "group": "SiH₃, which leaves", "length_ang": 3.403, "bond_order": 0.09, "charge": -0.08}, {"atoms": "Si2–Si1", "group": "SiH₃", "length_ang": 2.352, "bond_order": 0.98, "charge": 0.35, "angle_from_the_leaving_atom": 81}, {"atoms": "Si2–F4", "group": "F", "length_ang": 1.655, "bond_order": 0.57, "charge": -0.61, "hydrogen_bonds_accepted": 0, "angle_from_the_leaving_atom": 164}, {"atoms": "Si2–H13", "group": "H", "length_ang": 1.475, "bond_order": 0.92, "charge": -0.16, "angle_from_the_leaving_atom": 85}, {"atoms": "Si2–H14", "group": "H", "length_ang": 1.481, "bond_order": 0.91, "charge": -0.16, "angle_from_the_leaving_atom": 61}], "other_changing_bonds": [{"atoms": "Si3–H22", "length_ang": 1.953, "bond_order": 0.42}, {"atoms": "F5–H18", "length_ang": 1.414, "bond_order": 0.21}, {"atoms": "O7–H18", "length_ang": 1.043, "bond_order": 0.62}, {"atoms": "O7–H22", "length_ang": 1.157, "bond_order": 0.48}]}, {"point": "the products' complex", "molecules": "Si₂H₅F₂⁻ + SiH₄ + 4 H₂O", "free_energy_at_25_C_kJ_per_mol": {"ωB97M-V": -56.2, "PBE0-D3(BJ)": -26.3, "r²SCAN-D4": -40.7, "LC-ωPBE-D3(BJ)": -37.5, "CCSD(T)": -41.9, "ωB97M-V in C-PCM": -56.4}, "energy_without_thermal_terms_by_ωB97M-V_kJ_per_mol": -119.4, "centre": "Si2", "centre's_charge": 0.95, "centre's_neighbours": [{"atoms": "Si2–Si3", "group": "SiH₄, which leaves", "length_ang": 5.72, "bond_order": 0, "charge": 0.56}, {"atoms": "Si2–Si1", "group": "SiH₃", "length_ang": 2.353, "bond_order": 0.95, "charge": 0.31}, {"atoms": "Si2–F4", "group": "F", "length_ang": 1.741, "bond_order": 0.45, "charge": -0.68, "hydrogen_bonds_accepted": 0}, {"atoms": "Si2–F5", "group": "F", "length_ang": 1.907, "bond_order": 0.32, "charge": -0.63, "hydrogen_bonds_accepted": 2}, {"atoms": "Si2–H13", "group": "H", "length_ang": 1.485, "bond_order": 0.91, "charge": -0.19}, {"atoms": "Si2–H14", "group": "H", "length_ang": 1.485, "bond_order": 0.91, "charge": -0.2}]}], "barrier": {"at_25_C_kJ_per_mol": {"ωB97M-V": 112.7, "PBE0-D3(BJ)": 115.4, "r²SCAN-D4": 105.2, "LC-ωPBE-D3(BJ)": 126.0, "CCSD(T)": 131.9, "ωB97M-V in C-PCM": 112.4}, "range_over_the_methods_kJ_per_mol": 26.7, "that_range_as_percent_of_ωB97M-V's_barrier": 24, "by_ωB97M-V_it_runs": "from the separate reactants to saddle 2", "its_parts_by_ωB97M-V_kJ_per_mol": {"energy_in_a_vacuum": 23.4, "the_continuum": 29.8, "zero_point_energy": -0.3, "thermal_enthalpy": -3.9, "minus_T_times_entropy": 63.7}, "the_same_rise_by_the_structures'_B3LYP-D4_kJ_per_mol": 127.3}, "rates": [{"celsius": 25, "barrier_by_ωB97M-V_kJ_per_mol": 112.7, "log10_of_the_rate_per_second_with_1_mol_per_L_of_etchant": {"ωB97M-V": -7.0, "PBE0-D3(BJ)": -7.4, "r²SCAN-D4": -5.6, "LC-ωPBE-D3(BJ)": -9.3, "CCSD(T)": -10.3, "ωB97M-V in C-PCM": -6.9}, "log10_of_the_dilute_rate_constant_from_the_separate_reactants_by_ωB97M-V_L_per_mol_s": -7.0}, {"celsius": 80, "barrier_by_ωB97M-V_kJ_per_mol": 124.2, "log10_of_the_rate_per_second_with_1_mol_per_L_of_etchant": {"ωB97M-V": -5.5, "PBE0-D3(BJ)": -5.9, "r²SCAN-D4": -4.4, "LC-ωPBE-D3(BJ)": -7.5, "CCSD(T)": -8.3, "ωB97M-V in C-PCM": -5.5}}], "another_path": {"mechanism": "direct: no adduct of the new group was found to lie on the path", "points": ["the reactants' complex", {"point": "saddle 3", "what": "Between the two ends of its descents, Si2–F4 forms and Si2–Si3 breaks.", "unstable_mode_per_cm": "125i", "that_mode_mostly_changes": ["Si2–Si3"], "free_energy_at_25_C_kJ_per_mol": {"ωB97M-V": 104.9, "PBE0-D3(BJ)": 106.3, "r²SCAN-D4": 105.8, "LC-ωPBE-D3(BJ)": 119.0, "CCSD(T)": 117.1, "ωB97M-V in C-PCM": 102.3}, "energy_without_thermal_terms_by_ωB97M-V_kJ_per_mol": 39.5, "note": "By ωB97M-V, with the thermal terms, it lies under a neighbouring minimum, and so is no barrier from that side.", "centre": "Si2", "centre's_charge": 0.6, "centre's_neighbours": [{"atoms": "Si2–Si3", "group": "SiH₃, which leaves", "length_ang": 2.634, "bond_order": 0.66, "charge": 0.05}, {"atoms": "Si2–Si1", "group": "SiH₃", "length_ang": 2.338, "bond_order": 0.97, "charge": 0.32, "angle_from_the_leaving_atom": 87}, {"atoms": "Si2–F4", "group": "F", "length_ang": 1.779, "bond_order": 0.36, "charge": -0.66, "hydrogen_bonds_accepted": 1, "angle_from_the_leaving_atom": 169}, {"atoms": "Si2–H13", "group": "H", "length_ang": 1.487, "bond_order": 0.89, "charge": -0.16, "angle_from_the_leaving_atom": 78}, {"atoms": "Si2–H14", "group": "H", "length_ang": 1.486, "bond_order": 0.9, "charge": -0.17, "angle_from_the_leaving_atom": 95}]}, {"point": "intermediate 2", "what": "an intermediate with the bond broken and a new group on the centre", "molecules": "Si₂H₅F + SiH₃⁻ + HF + 4 H₂O", "free_energy_at_25_C_kJ_per_mol": {"ωB97M-V": 109.3, "PBE0-D3(BJ)": 111.1, "r²SCAN-D4": 108.9, "LC-ωPBE-D3(BJ)": 129.5, "CCSD(T)": 126.0, "ωB97M-V in C-PCM": 104.4}, "energy_without_thermal_terms_by_ωB97M-V_kJ_per_mol": 47.1, "centre": "Si2", "centre's_charge": 0.84, "centre's_neighbours": [{"atoms": "Si2–Si3", "group": "SiH₃, which leaves", "length_ang": 3.458, "bond_order": 0.07, "charge": -0.2}, {"atoms": "Si2–Si1", "group": "SiH₃", "length_ang": 2.346, "bond_order": 0.97, "charge": 0.38, "angle_from_the_leaving_atom": 91}, {"atoms": "Si2–F4", "group": "F", "length_ang": 1.674, "bond_order": 0.54, "charge": -0.6, "hydrogen_bonds_accepted": 1, "angle_from_the_leaving_atom": 163}, {"atoms": "Si2–H13", "group": "H", "length_ang": 1.478, "bond_order": 0.92, "charge": -0.16, "angle_from_the_leaving_atom": 67}, {"atoms": "Si2–H14", "group": "H", "length_ang": 1.477, "bond_order": 0.92, "charge": -0.16, "angle_from_the_leaving_atom": 73}]}, {"point": "saddle 4", "what": "Between the two ends of its descents, H18 moves from F5 to O7 and H21 moves from O7 to Si3.", "unstable_mode_per_cm": "774i", "that_mode_mostly_changes": ["Si3–H21", "O7–H21"], "free_energy_at_25_C_kJ_per_mol": {"ωB97M-V": 113.3, "PBE0-D3(BJ)": 113.6, "r²SCAN-D4": 107.0, "LC-ωPBE-D3(BJ)": 127.0, "CCSD(T)": 133.7, "ωB97M-V in C-PCM": 108.9}, "energy_without_thermal_terms_by_ωB97M-V_kJ_per_mol": 57.7, "centre": "Si2", "centre's_charge": 0.86, "centre's_neighbours": [{"atoms": "Si2–Si3", "group": "SiH₃, which leaves", "length_ang": 3.613, "bond_order": 0.04, "charge": -0.06}, {"atoms": "Si2–Si1", "group": "SiH₃", "length_ang": 2.349, "bond_order": 0.98, "charge": 0.35, "angle_from_the_leaving_atom": 76}, {"atoms": "Si2–F4", "group": "F", "length_ang": 1.662, "bond_order": 0.56, "charge": -0.6, "hydrogen_bonds_accepted": 1, "angle_from_the_leaving_atom": 163}, {"atoms": "Si2–H13", "group": "H", "length_ang": 1.475, "bond_order": 0.92, "charge": -0.15, "angle_from_the_leaving_atom": 62}, {"atoms": "Si2–H14", "group": "H", "length_ang": 1.481, "bond_order": 0.93, "charge": -0.15, "angle_from_the_leaving_atom": 90}], "other_changing_bonds": [{"atoms": "Si3–H21", "length_ang": 1.949, "bond_order": 0.44}, {"atoms": "F5–H18", "length_ang": 1.335, "bond_order": 0.26}, {"atoms": "O7–H18", "length_ang": 1.072, "bond_order": 0.58}, {"atoms": "O7–H21", "length_ang": 1.15, "bond_order": 0.48}]}, "the products' complex"], "barrier_at_25_C_kJ_per_mol": {"ωB97M-V": 113.3, "PBE0-D3(BJ)": 113.6, "r²SCAN-D4": 108.9, "LC-ωPBE-D3(BJ)": 129.5, "CCSD(T)": 133.7, "ωB97M-V in C-PCM": 108.9}}, "net_reaction": {"about": "That bond's reaction with the neutral reagent, between separate molecules in the continuum with no explicit water, each at 1 mol/L but for water, which is pure. Against eight measured equilibria, ωB97M-V's net reactions are 28 kJ/mol (109%) too favourable for the four in which HF replaces a borate's OH, and 6 (47%) off on average for the rest. Against the NBS tables (Wagman et al., J. Phys. Chem. Ref. Data 11, Suppl. 2, 1982), ωB97M-V in SMD hydrates a lone HF 14 kJ/mol (43%) too weakly, and a water 4 kJ/mol (16%) too strongly, which by itself makes the side with HF too high.", "smiles": "F + [SiH3][SiH2][SiH3] >> F[SiH2][SiH3] + [SiH4]", "free_energy_at_25_C_kJ_per_mol": {"ωB97M-V": -104.9, "PBE0-D3(BJ)": -81.4, "r²SCAN-D4": -97.3, "LC-ωPBE-D3(BJ)": -89.7, "CCSD(T)": -98.3, "ωB97M-V in C-PCM": -106.2}, "energy_without_thermal_terms_by_ωB97M-V_kJ_per_mol": -98.1}, "other_saddles_or_held_points": {"about": "These are the structures' own B3LYP-D4 energies, with no thermal terms, above the reactants' complex. None is on the paths above.", "list": [{"between": ["the products' complex", "an intermediate with the bond broken and a new group on the centre"], "is_a_saddle": true, "energy_kJ_per_mol": 96.9, "changing_bonds_ang": ["Si–H 1.91", "F–H 1.06", "O–H 1.33", "O–H 1.18"]}, {"between": ["intermediate 2", "intermediate 1"], "is_a_saddle": false, "energy_kJ_per_mol": 100.3, "changing_bonds_ang": ["Si–Si 4.22"]}]}, "starts_in_the_search": 8161, "series": ["Si–SiH₃, with H or SiH₃ on the centre, in which what changes is the number of SiH₃ groups on the centre", "Si(SiH₃)–SiH₃, with H or OH on the centre, in which what changes is the number of OH groups on the centre", "Si(SiH₃)–SiH₃, with H or F on the centre, in which what changes is the number of F groups on the centre", "MH₂ with two M′H₃ groups, one of which leaves, in which what changes is the elements M and M′", "SiH₂(SiH₃)–SiH₃ with each etchant"], "structures_ang": {"the separate cluster": ["Si 0.111 -1.782 0.814", "Si -0.860 0.305 0.353", "Si 0.521 1.559 -1.073", "H 0.327 -2.533 -0.451", "H 1.427 -1.596 1.481", "H -0.759 -2.597 1.703", "H -2.189 0.105 -0.289", "H -1.071 1.049 1.626", "H -0.070 2.893 -1.359", "H 0.709 0.839 -2.360", "H 1.854 1.757 -0.445"], "the reactants' complex": ["Si 0.025 -1.813 -2.328", "Si 1.781 -0.557 -1.406", "Si 3.105 -1.927 -0.036", "F -0.306 1.560 2.684", "F 0.380 2.919 0.968", "O -2.365 0.034 -0.144", "O -1.046 2.247 -1.238", "O -0.610 -0.951 1.797", "O -3.021 1.582 2.158", "H 0.595 -2.810 -3.274", "H -0.707 -2.549 -1.266", "H -0.934 -0.958 -3.073", "H 1.256 0.570 -0.595", "H 2.610 0.008 -2.507", "H 3.577 -3.122 -0.786", "H 4.291 -1.199 0.489", "H 2.292 -2.393 1.121", "H 0.067 2.278 1.786", "H -1.689 -0.403 0.420", "H -1.886 0.776 -0.578", "H -1.702 2.948 -1.367", "H -0.516 2.538 -0.460", "H 0.240 -1.401 1.684", "H -0.394 -0.060 2.163", "H -2.958 1.052 1.334", "H -2.087 1.631 2.452"], "saddle 1": ["Si -0.122 -2.680 0.467", "Si 0.532 -1.169 -1.198", "Si -1.587 -1.210 -2.366", "F 0.035 0.077 2.740", "F 2.373 -1.025 -0.209", "O 2.097 0.541 1.714", "O -1.948 0.920 1.210", "O 1.727 2.975 0.700", "O -0.773 2.794 -0.387", "H 0.790 -2.844 1.630", "H -0.265 -4.024 -0.168", "H -1.471 -2.327 0.993", "H 0.515 0.295 -0.961", "H 1.375 -1.687 -2.308", "H -2.709 -0.654 -1.539", "H -1.610 -0.393 -3.624", "H -2.071 -2.565 -2.790", "H 1.063 0.296 2.229", "H 2.234 -0.104 0.931", "H 2.008 1.456 1.316", "H -2.266 0.174 0.680", "H -1.223 0.550 1.777", "H 0.832 2.938 0.271", "H 2.344 3.188 -0.017", "H -1.217 2.099 0.165", "H -0.665 2.380 -1.257"], "intermediate 1": ["Si -0.192 -2.686 0.582", "Si 0.540 -1.306 -1.167", "Si -1.679 -1.340 -2.223", "F 0.079 0.186 2.662", "F 2.279 -1.172 -0.360", "O 2.176 0.507 1.611", "O -1.884 1.066 1.024", "O 1.970 2.907 0.436", "O -0.568 2.861 -0.570", "H 0.726 -2.864 1.742", "H -0.441 -4.048 0.022", "H -1.502 -2.220 1.120", "H 0.496 0.180 -1.080", "H 1.219 -1.941 -2.332", "H -2.293 -2.678 -2.526", "H -2.735 -0.655 -1.394", "H -1.749 -0.614 -3.538", "H 1.037 0.321 2.182", "H 2.262 -0.144 0.858", "H 2.139 1.411 1.186", "H -2.203 0.331 0.477", "H -1.197 0.675 1.611", "H 2.024 3.648 1.059", "H 1.044 2.933 0.078", "H -1.060 2.199 -0.020", "H -0.490 2.443 -1.441"], "saddle 2": ["Si -0.086 0.024 -2.920", "Si 0.010 1.575 -1.155", "Si 2.666 -0.372 -0.296", "F -0.958 2.828 -1.638", "F -0.516 -0.616 2.787", "O -2.264 -1.144 -0.524", "O 0.053 -1.716 0.666", "O 1.286 1.325 2.811", "O -2.846 0.110 1.838", "H 0.090 -1.384 -2.499", "H -1.403 0.164 -3.600", "H 0.972 0.362 -3.909", "H -0.563 1.143 0.134", "H 1.336 2.206 -0.964", "H 3.261 0.712 0.580", "H 3.667 -1.484 -0.072", "H 3.087 0.108 -1.663", "H -0.161 -1.275 1.587", "H -2.600 -0.672 0.282", "H -2.847 -1.910 -0.634", "H -0.772 -1.563 0.113", "H 0.936 -1.119 0.219", "H 0.609 0.602 2.801", "H 1.864 1.128 2.056", "H -1.968 -0.105 2.257", "H -2.851 1.074 1.741"], "the products' complex": ["Si -2.289 -1.075 1.101", "Si -2.956 1.118 0.570", "Si 1.778 -2.087 0.733", "F -4.575 0.958 1.191", "F -1.191 1.316 -0.124", "O 3.208 1.182 -0.089", "O 2.264 0.356 -2.598", "O 0.922 1.712 1.466", "O -0.463 0.118 -2.394", "H -3.326 -1.873 1.817", "H -1.933 -1.832 -0.133", "H -1.071 -1.071 1.960", "H -2.625 2.239 1.485", "H -3.429 1.442 -0.800", "H 1.021 -1.360 -0.308", "H 1.862 -1.272 1.967", "H 1.087 -3.365 1.041", "H 2.868 0.901 -0.967", "H 3.147 -2.384 0.242", "H 2.403 1.362 0.446", "H 2.425 1.023 -3.282", "H 1.278 0.278 -2.545", "H 0.876 1.016 2.139", "H 0.133 1.558 0.896", "H -0.668 -0.819 -2.256", "H -0.746 0.559 -1.558"], "saddle 3": ["Si -1.925 -0.667 -0.611", "Si -0.720 1.329 -0.441", "Si 0.500 0.625 -2.667", "F -1.250 1.740 1.207", "F -2.167 2.339 -3.527", "O -0.104 0.172 3.153", "O -0.002 -2.424 2.182", "O 2.455 0.454 2.174", "O 2.018 -1.674 0.469", "H -2.709 -1.061 0.597", "H -2.893 -0.527 -1.736", "H -1.029 -1.807 -0.944", "H 0.714 1.398 -0.051", "H -1.331 2.554 -1.018", "H 1.367 -0.502 -2.164", "H -0.013 0.065 -3.971", "H 1.519 1.640 -3.118", "H -1.546 1.951 -2.922", "H -0.201 -0.753 2.823", "H 1.550 0.426 2.578", "H 0.666 -2.246 1.474", "H -0.756 -2.832 1.731", "H -0.592 0.726 2.509", "H 2.467 1.276 1.660", "H 1.741 -1.328 -0.395", "H 2.239 -0.873 1.007"], "intermediate 2": ["Si 3.176 -0.352 1.862", "Si 0.944 -0.053 1.203", "Si 1.337 -2.345 -1.356", "F 0.281 0.996 2.326", "F -1.142 1.235 -2.861", "O -2.825 -0.724 0.297", "O -1.572 -0.945 -2.065", "O -2.303 1.769 1.280", "O -1.414 3.103 -0.945", "H 4.096 0.062 0.771", "H 3.492 0.464 3.069", "H 3.424 -1.779 2.189", "H 0.076 -1.241 1.338", "H 0.738 0.680 -0.062", "H 1.896 -1.427 -0.241", "H 2.640 -2.379 -2.150", "H 1.562 -3.640 -0.581", "H -1.331 0.225 -2.487", "H -2.418 -1.344 0.922", "H -2.643 0.175 0.677", "H -0.694 -1.428 -1.904", "H -2.020 -0.878 -1.173", "H -1.514 1.650 1.836", "H -1.974 2.272 0.492", "H -1.280 2.432 -1.656", "H -0.532 3.471 -0.781"], "saddle 4": ["Si 0.461 -1.829 2.095", "Si 1.409 0.180 1.333", "Si 1.652 -2.058 -1.492", "F 0.894 1.359 2.385", "F -0.374 1.685 -2.777", "O -2.480 -0.287 0.003", "O -0.975 -0.571 -2.192", "O -1.762 2.021 1.265", "O -0.661 3.353 -0.838", "H 1.532 -2.769 2.511", "H -0.410 -1.556 3.271", "H -0.362 -2.468 1.037", "H 0.945 0.660 0.018", "H 2.885 0.224 1.440", "H 2.193 -1.579 -0.141", "H 2.920 -1.882 -2.305", "H 1.715 -3.548 -1.227", "H -0.700 0.432 -2.454", "H -2.478 -1.029 0.625", "H -2.202 0.509 0.528", "H -0.010 -1.151 -1.958", "H -1.505 -0.510 -1.344", "H -1.041 1.912 1.906", "H -1.350 2.525 0.513", "H -0.522 2.711 -1.596", "H 0.227 3.665 -0.605"]}, "run_times": ["search by a learned potential (OrbMol-v2) plus a model of solvation (26 atoms): 896 s on 32 vCPUs (AMD EPYC).", "convergence of saddles, with the descents to their ends, by B3LYP-D4 in C-PCM water, in PySCF, 6 runs (26 atoms): 449 to 1,107 s each on 8 vCPUs (AMD EPYC, Intel Xeon).", "relaxation of the lowest candidates by B3LYP-D4 in C-PCM water, in PySCF, 4 runs (26 atoms): 404 to 537 s each on 8 vCPUs (AMD EPYC, Intel Xeon).", "vibrations by B3LYP-D4 in C-PCM water, in PySCF, 8 runs (26 atoms): 489 to 972 s each on 16 vCPUs (AMD EPYC, Intel Xeon).", "def2-TZVPD single points in PySCF, in four functionals in SMD water, and in ωB97M-V also in C-PCM and a vacuum, 16 runs (2 to 26 atoms): 11 to 853 s each on 4 vCPUs (AMD EPYC, Intel Xeon).", "search by a learned potential (OrbMol-v2) plus a model of solvation, 2 runs (11 to 15 atoms): 46 to 422 s each on 16 vCPUs (AMD EPYC).", "relaxation of the lowest candidates by B3LYP-D4 in C-PCM water, in PySCF, 5 runs (2 to 15 atoms): 12 to 178 s each on 4 vCPUs (AMD EPYC, Intel Xeon).", "vibrations by B3LYP-D4 in C-PCM water, in PySCF, 5 runs (2 to 15 atoms): 7 to 337 s each on 4 vCPUs (AMD EPYC).", "search by a learned potential (OrbMol-v2) plus a model of solvation, 3 runs (2 to 8 atoms): 11 to 25 s each on 4 vCPUs (AMD EPYC)."]}